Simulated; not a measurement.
{"formula": "YNi12B6", "space_group": "Cmc2_1", "property": "Bader charges", "method": {"name": "r²SCAN, with Bader's analysis of the density", "program": "our DFT code", "known_error": "In our tests on over 100 crystals, our DFT code's and VASP's mean charges of an element differed by 0.01 e in the median, and by about 0.3 e at most, in perchlorates, where our DFT code's match a calculation with all the electrons."}, "notes": ["Sites are numbered by element in the order of the structure's list, and are given only where an element's atoms differ by 0.05 e or more.", "A Bader charge is not an oxidation state: in a salt it's usually smaller, and in an alloy it also counts how the atoms share the space.", "Our own script averages the atoms' charges, and gives any maximum of the density on a bond between two like atoms of a non-metal or metalloid to those atoms.", "Electrons between the atoms, as in an electride, count as an atom's unless the density has a maximum there."], "values": {"mean_charges_e": {"Y": 1.87, "Ni": -0.02, "B": -0.28}, "charges_of_unlike_sites_e": {"Ni1": -0.04, "Ni2": 0.07, "Ni3": -0.02, "Ni4": 0.0, "Ni5": -0.03, "Ni6": -0.04, "Ni7": -0.02, "B1": -0.29, "B2": -0.24, "B3": -0.3, "B4": -0.27}, "mean_basin_volumes_Å3": {"Y": 14.8, "Ni": 10.6, "B": 7.8}}, "structure": {"cell": {"a": 9.479, "b": 7.301, "c": 10.894}, "sites": [["Y", "4a", 0, 0.1669, -0.0006], ["Ni", "4a", 0, 0.2193, 0.396], ["Ni", "4a", 0, 0.4324, 0.5777], ["Ni", "8b", 0.1311, 0.3258, 0.7615], ["Ni", "8b", 0.1311, 0.3431, 0.2194], ["Ni", "8b", 0.1321, 0.0139, 0.24], ["Ni", "8b", 0.1823, 0.1859, 0.5583], ["Ni", "8b", 0.1928, 0.4643, 0.4278], ["B", "4a", 0, 0.1629, 0.6581], ["B", "4a", 0, 0.488, 0.3394], ["B", "8b", 0.2066, 0.1939, 0.3733], ["B", "8b", 0.2155, 0.4579, 0.6104]], "relaxed_in": "r²SCAN", "starting_structure": "a calculated one from the Materials Project"}, "ground_state": {"method": "r²SCAN", "program": "our DFT code", "energy_above_hull_meV_per_atom": 0, "magnetic_order": "none"}, "run_times": {"this_property": ["Our DFT code, r²SCAN single point with Bader charges (38 atoms, 288 k-points): 2.9 min on 16 vCPUs (AMD EPYC)."]}}